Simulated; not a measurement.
{"formula": "TiFeIrAl", "space_group": "F-43m", "property": "point defect", "of": {"defect": "B on Al's site"}, "method": {"name": "r²SCAN supercell at one k-point, searched from several starting structures in PBEsol, corrected for its size, and set against HSE06's band edges", "program": "VASP 6.6.1, with our DFT code for the band edges and the permittivity, and pydefect 0.10.1 for the correction"}, "notes": ["An electron that might trap itself beside it wasn't sought. Only the nearest neighbours are listed, so longer bonds may be left out. HSE06 may make the gap of a non-magnetic compound of Fe far too wide, as it does pyrite's by over 1 eV, so levels may lie nearer one edge or both than is given. The edges' error also passes into the formation energies of charged states, and of those with a shallow or localised carrier.", "The remaining notes are on the crystal's structure and ground state.", "In an intermetallic compound, boride, carbide or silicide of a transition metal, the gap in r²SCAN can be too wide as well as too narrow."], "values": {"host_band_gap_eV": 1.62, "stable_charges": [0], "transition_levels": [], "formation_energy_with_fermi_level_at_valence_band_top_eV": {"0": 2.89}, "formation_energy_with_fermi_level_in_mid_gap_eV": 2.89, "growth_for_these_energies": {"favours_the_defect": "most", "chemical_potentials_from_elements_at_0_K_eV": {"B": -1.29, "Al": -1.24}, "in_equilibrium_with": ["elemental Fe", "solid Ir₂TiAl from OQMD", "solid TiB₂ from the Materials Project", "solid Ti₂FeIr from the Materials Project"]}}, "structure": {"cell": {"a": 5.946}, "sites": [["Ti", "4a", 0, 0, 0], ["Fe", "4c", 0.25, 0.25, 0.25], ["Ir", "4d", 0.75, 0.75, 0.75], ["Al", "4b", 0.5, 0.5, 0.5]], "relaxed_in": "r²SCAN", "starting_structure": "a calculated one from the Open Quantum Materials Database"}, "ground_state": {"method": "r²SCAN", "program": "our DFT code", "energy_above_hull_meV_per_atom": 0, "magnetic_order": "none"}, "notes_on_the_results": {"notes": ["Charges from +2 to −2 were calculated, in a supercell of 64 atoms whose images lie 10.3 Å apart. There, at one mean-value k-point, away from Γ, VASP relaxed 14 defect structures with PBEsol, and then, with r²SCAN, the best at each charge that the defect held. A relaxation stops, often at its first step in the second functional, once it is predicted to gain under 4 meV more in the first or 8 meV in the second, and that gain is counted. One that runs out of steps may have up to 50 meV left. The size correction (after Kumagai and Oba) uses a static permittivity of 45.", "Aligned by the mean electrostatic potential, HSE06's valence-band top lies 0.45 eV below r²SCAN's, and its conduction-band bottom 0.57 eV above r²SCAN's, whose gap is 0.59 eV with the supercell's settings. These values leave out spin–orbit coupling, which narrows the ground state's gap by 0.02 eV. Unless it is said below, a deep level stays put while those edges move, so its depth changes by that edge's shift.", "The defect is neutral at every Fermi level, with no level in the gap.", "At a charge of 0, it has 4 Fe at 2.51 Å, 4 Ir at 2.51 Å and 6 Ti at 2.95 Å, where Al had 4 Fe at 2.57 Å, 4 Ir at 2.57 Å and 6 Ti at 2.97 Å."], "on_the_method": {"known_error": "This sort of defect wasn't checked systematically, but donors' levels deeper than 0.1 eV were 0.4 eV from measured ones on average, and anion vacancies' 0.6 eV; formation energies were 0.5 eV off for Schottky and Frenkel pairs, nearly all in halides, and a like calculation of neutral oxygen vacancies was 0.8 eV off."}}, "run_times": {"this_property": ["Our DFT code, r²SCAN single point (4 atoms, 6×6×6 k-mesh): 3 s on 4 vCPUs (AMD EPYC).", "Our DFT code, HSE06 single point with band energies (4 atoms, 7×7×7 k-mesh, bands at 1 k-point): 18 s on 16 vCPUs (Intel Xeon).", "Our DFT code, r²SCAN single point with band energies (4 atoms, 7×7×7 k-mesh, bands at 4 k-points): 3 s on 4 vCPUs (AMD EPYC).", "Our DFT code, r²SCAN DFPT Γ-point phonons, permittivity and Born charges with their ground state (4 atoms, 9×9×9 k-mesh, 14×14×14 k-mesh for the density and further k-points of its own for the field's response): 46 s on 4 vCPUs (AMD EPYC).", "pydefect, finite-size charge corrections, 12 runs: 1 to 2 s each on 4 vCPUs (AMD EPYC), summing to 21 s.", "Its runs, timed or not, include those on the perfect crystal, and any on an element, but not those behind its hull of competing phases."]}}